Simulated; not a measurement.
{"material": "amorphous SiO₂/largely crystalline HfO₂ with an oxide layer of 50% Al and 50% Sn", "family": "dipole layers between amorphous silica and largely crystalline hafnia", "design": {"dopant": "Al", "codopant": "Sn", "share": 50}, "added_cations_1e14_per_cm2": {"Al": 3.63, "Sn": 3.63}, "method": "Learned potentials made this structure. NEP89 quenched the two films, and PET-MAD relaxed them, and then, with every mass set to 25 u, melted the middle of the stack at 5000 K, held it at 3200 K for 4.5 ps, cooled it to 1400 K in 9 ps and then to 100 K, and relaxed it. r²SCAN at 500 eV (PAW, Γ point, dipole correction) then relaxed it for up to 12 steps, towards 0.12 eV/Å. Atoms tagged 0 stayed where the potentials put them, and those tagged 2 moved as one body. The undoped stacks' and crystalline oxides' values were calculated beforehand in the DFT code, with the same PAW files. A threshold shift is the vacuum step of a blank, which is the same stack with a layer of HfO₂, less this stack's.", "check_against_measurements": "This method missed its check: for six elements, differences between mean shifts were 0.32 V off, where 0.25 was allowed and predicting no change gives 0.44. That supports a large change's direction, and not its size. The other quantities are unchecked. Measured with Al alone, in other stacks: +40 mV for each 10¹⁴/cm² (Suarez-Segovia et al., IEEE Electron Device Letters), and +0.12 V for 0.56 nm of its oxide (Zheng et al., IEEE Transactions on Electron Devices, 2022). No measured shift was compared for Sn.", "limits": "There is no silicon channel, gate metal or fixed charge, and the layer was put at the interface by hand. The potentials have no explicit long-range electrostatics. PET-MAD's energies favour large dipoles more than r²SCAN's do, so it probably exaggerates differences between layers. The slab's free faces can set its gap. The melt's height is fixed by an assumed volume for each oxide, which the added thickness mostly repeats.", "note": "This is one small glass. Its step scatters from glass to glass by 0.6 to 1.2 V, depending on the layer, so only the mean of many is a prediction. A state's shares are as the DFT code divides it among the atoms, and another division would give other shares.", "zero_of_the_shifts": "The blank only adds HfO₂ to HfO₂, which should shift nothing, yet its vacuum step lies 0.26 ± 0.05 V from that of the stack with no layer, for an unknown cause. So the zero of these shifts is unsure by about that much, and those from the blank were mostly more negative than the measured ones.", "threshold_shift_of_all_cells_V": {"mean": 0.034, "standard_error": 0.079, "cells": 118, "mean_from_the_stack_with_no_layer": 0.298}, "r2SCAN": {"vacuum_step_hafnia_less_silica_eV": -2.113, "slab_gap_eV": 3.049, "highest_filled_state_shares": {"Si": 0.0, "O": 0.95, "Hf": 0.02, "Sn": 0.01, "Al": 0.01}, "lowest_empty_state_shares": {"Si": 0.01, "O": 0.58, "Hf": 0.04, "Sn": 0.35, "Al": 0.02}, "threshold_shift_V": 0.334, "largest_force_left_eV_per_angstrom": 0.105, "dopants": {"Al": {"effective_coordination_number": 4.48, "oxygen_bond_angstrom": 1.826, "share_of_its_oxygens_on_Si": 0.12, "share_of_its_oxygens_on_Hf": 0.69}, "Sn": {"effective_coordination_number": 4.02, "oxygen_bond_angstrom": 1.972, "share_of_its_oxygens_on_Si": 0.2, "share_of_its_oxygens_on_Hf": 0.6}}, "Si_O_Si_bridges": 44, "oxygens_on_one_Si": 8, "O_O_bonds": 0}, "structure_from_the_learned_potentials": {"cell_angstrom": [10.5, 10.5, 29.0], "elements": "Si O O Si O O O O O O O O O O Si O O O O Si O Si O Si O O O Si O O Si O Si Si O O O O O Si O O Si Si Si Si Si O O O O O O Si Si O O O Si Si Si Si O O O O O O Si Si O O O O O Hf O O Hf Hf O O O Hf Hf O Hf O Hf O O Hf O O O O O O O O O O Hf Hf O Hf O Hf Hf Hf O O Hf O O O O O O O O Hf O O O O O O Hf O O Hf O Hf Hf O Hf O Hf Hf Hf O O O Sn O Al Sn Al O O O Sn O Sn O O O Al O O O O O Al O", "tags": "0110000011001011011111110101001001100110111010111110011011000011000001101222211212122212221112222212212111211111211122111211212112221111222121221111111111111111111111", "positions_angstrom": [[5.218, 5.362, 7.981], [1.128, 4.771, 11.919], [8.148, 3.83, 9.211], [4.324, 3.213, 6.092], [1.137, 1.319, 5.908], [6.629, 0.207, 6.11], [0.399, 10.289, 8.062], [4.559, 6.758, 7.422], [0.166, 4.579, 9.536], [3.847, 0.518, 13.088], [2.836, 3.386, 5.45], [2.194, 7.564, 6.638], [9.661, 6.289, 12.774], [7.838, 1.337, 8.228], [0.908, 3.127, 9.2], [8.37, 6.428, 9.498], [4.456, 1.588, 6.221], [8.838, 9.008, 9.478], [5.106, 6.336, 12.021], [0.854, 8.742, 11.714], [5.3, 5.402, 9.579], [4.861, 9.423, 9.283], [4.563, 9.899, 10.78], [7.017, 2.535, 11.902], [0.028, 6.51, 5.49], [9.841, 8.867, 12.32], [10.154, 7.907, 7.643], [0.791, 6.037, 12.829], [5.563, 3.87, 5.216], [4.366, 4.037, 7.515], [2.694, 10.006, 13.595], [4.326, 9.26, 6.269], [7.028, 4.199, 5.918], [9.16, 5.076, 9.051], [2.023, 4.241, 18.258], [3.38, 8.829, 8.634], [7.637, 2.713, 6.126], [6.222, 8.397, 9.351], [5.831, 1.453, 11.806], [1.472, 2.885, 6.186], [3.735, 4.226, 11.409], [7.638, 7.702, 11.508], [7.715, 7.894, 9.881], [0.607, 7.782, 6.32], [2.28, 3.647, 11.8], [0.201, 0.11, 6.441], [8.804, 7.662, 12.626], [6.369, 3.989, 11.522], [1.477, 7.333, 12.164], [7.7, 2.631, 13.33], [8.61, 0.907, 15.441], [1.792, 2.91, 7.778], [9.182, 0.542, 6.129], [5.137, 4.975, 11.141], [8.552, 2.261, 9.348], [9.522, 5.233, 7.539], [8.108, 1.932, 10.851], [1.836, 2.767, 10.493], [10.381, 8.952, 8.875], [7.81, 1.194, 6.626], [5.103, 0.162, 6.662], [3.623, 8.076, 7.208], [10.148, 2.104, 9.128], [0.863, 8.708, 10.1], [5.194, 0.178, 8.27], [0.514, 9.245, 5.605], [6.644, 5.122, 7.213], [0.252, 3.848, 5.713], [9.777, 5.136, 5.952], [5.098, 0.093, 12.174], [3.424, 8.535, 13.743], [8.309, 4.967, 5.23], [3.618, 6.997, 19.902], [5.481, 8.422, 21.959], [5.482, 5.703, 21.775], [1.985, 6.957, 23.357], [1.984, 5.704, 21.775], [0.362, 1.902, 19.684], [8.914, 5.976, 19.636], [5.479, 1.702, 23.348], [7.282, 9.914, 20.152], [3.73, 0.409, 23.713], [8.875, 7.496, 18.073], [7.23, 9.539, 22.245], [0.232, 4.294, 22.262], [1.979, 3.177, 21.966], [3.551, 8.504, 18.453], [7.228, 2.849, 23.782], [8.978, 1.702, 23.351], [8.981, 3.18, 21.97], [5.849, 2.621, 18.341], [5.139, 7.683, 13.432], [5.914, 1.253, 15.023], [7.23, 8.103, 23.779], [1.975, 0.453, 21.762], [8.985, 5.708, 21.781], [8.978, 0.455, 21.762], [1.983, 8.424, 21.958], [0.18, 7.069, 19.824], [0.229, 2.848, 23.784], [5.48, 0.451, 21.761], [8.998, 10.081, 18.195], [3.731, 4.292, 22.255], [1.988, 0.672, 19.728], [0.788, 1.424, 17.078], [5.431, 6.038, 19.656], [3.733, 8.105, 23.778], [1.915, 5.828, 19.616], [3.889, 3.354, 18.185], [0.11, 3.379, 18.079], [0.188, 4.576, 20.046], [3.862, 4.496, 20.048], [5.482, 6.955, 23.358], [3.654, 1.859, 19.652], [1.89, 7.335, 18.057], [3.591, 9.754, 20.085], [7.228, 0.407, 23.718], [3.734, 5.66, 23.73], [3.726, 9.418, 16.56], [10.183, 9.41, 16.233], [8.037, 7.95, 14.03], [3.732, 9.54, 22.241], [7.126, 4.596, 20.032], [1.976, 0.096, 14.882], [7.232, 5.66, 23.735], [5.412, 7.683, 18.269], [8.982, 8.426, 21.967], [0.228, 9.792, 20.1], [9.079, 0.826, 19.758], [5.482, 3.176, 21.963], [0.239, 5.661, 23.738], [1.978, 1.702, 23.35], [8.882, 2.071, 17.949], [5.644, 1.107, 19.794], [7.177, 8.678, 18.51], [7.079, 3.651, 15.911], [0.233, 9.542, 22.243], [0.226, 0.407, 23.718], [8.984, 6.959, 23.363], [0.147, 8.519, 18.382], [7.231, 4.294, 22.26], [1.845, 9.903, 18.116], [3.729, 2.849, 23.779], [0.236, 8.105, 23.777], [5.569, 4.861, 15.898], [1.434, 5.8, 14.288], [7.376, 2.184, 14.947], [1.939, 4.024, 14.973], [9.688, 0.724, 16.868], [5.674, 10.333, 18.312], [0.42, 3.841, 16.149], [2.334, 3.008, 13.309], [5.186, 0.212, 16.42], [3.705, 4.05, 15.958], [8.441, 9.348, 15.307], [7.204, 7.132, 19.92], [5.946, 9.448, 12.956], [6.835, 9.213, 16.408], [7.511, 3.299, 18.723], [5.519, 6.543, 14.993], [3.567, 1.522, 17.0], [7.463, 2.006, 20.067], [8.851, 4.507, 18.225], [1.666, 9.952, 12.332], [2.229, 0.369, 16.568], [5.183, 5.042, 17.854]]}, "structure_after_r2SCAN": {"cell_angstrom": [10.5, 10.5, 29.0], "elements": "Si O O Si O O O O O O O O O O Si O O O O Si O Si O Si O O O Si O O Si O Si Si O O O O O Si O O Si Si Si Si Si O O O O O O Si Si O O O Si Si Si Si O O O O O O Si Si O O O O O Hf O O Hf Hf O O O Hf Hf O Hf O Hf O O Hf O O O O O O O O O O Hf Hf O Hf O Hf Hf Hf O O Hf O O O O O O O O Hf O O O O O O Hf O O Hf O Hf Hf O Hf O Hf Hf Hf O O O Sn O Al Sn Al O O O Sn O Sn O O O Al O O O O O Al O", "tags": "0110000011001011011111110101001001100110111010111110011011000011000001101222211212122212221112222212212111211111211122111211212112221111222121221111111111111111111111", "positions_angstrom": [[5.218, 5.362, 7.981], [1.237, 4.844, 11.858], [8.149, 3.824, 9.2], [4.324, 3.213, 6.092], [1.137, 1.319, 5.908], [6.629, 0.207, 6.11], [0.399, 10.289, 8.062], [4.559, 6.758, 7.422], [0.159, 4.572, 9.543], [3.858, 0.523, 13.052], [2.836, 3.386, 5.45], [2.194, 7.564, 6.638], [9.646, 6.254, 12.667], [7.838, 1.337, 8.228], [0.912, 3.129, 9.192], [8.375, 6.429, 9.482], [4.456, 1.588, 6.221], [8.831, 9.019, 9.455], [5.164, 6.333, 12.017], [0.825, 8.743, 11.745], [5.296, 5.386, 9.582], [4.865, 9.417, 9.271], [4.614, 9.857, 10.789], [7.03, 2.529, 11.892], [0.028, 6.51, 5.49], [9.81, 8.854, 12.375], [10.154, 7.907, 7.643], [0.777, 6.028, 12.818], [5.563, 3.87, 5.216], [4.366, 4.037, 7.515], [2.738, 9.968, 13.547], [4.326, 9.26, 6.269], [7.028, 4.199, 5.918], [9.158, 5.07, 9.048], [1.895, 4.072, 18.248], [3.38, 8.829, 8.634], [7.637, 2.713, 6.126], [6.218, 8.383, 9.297], [5.821, 1.474, 11.751], [1.472, 2.885, 6.186], [3.809, 4.173, 11.478], [7.617, 7.717, 11.455], [7.708, 7.897, 9.828], [0.607, 7.782, 6.32], [2.314, 3.644, 11.78], [0.201, 0.11, 6.441], [8.774, 7.618, 12.571], [6.432, 4.007, 11.527], [1.468, 7.369, 12.267], [7.654, 2.56, 13.351], [8.46, 0.807, 15.423], [1.792, 2.91, 7.778], [9.182, 0.542, 6.129], [5.179, 4.962, 11.148], [8.56, 2.257, 9.344], [9.522, 5.233, 7.539], [8.138, 1.933, 10.857], [1.869, 2.788, 10.466], [10.381, 8.952, 8.875], [7.81, 1.194, 6.626], [5.103, 0.162, 6.662], [3.623, 8.076, 7.208], [10.158, 2.099, 9.13], [0.817, 8.664, 10.131], [5.194, 0.178, 8.27], [0.514, 9.245, 5.605], [6.644, 5.122, 7.213], [0.252, 3.848, 5.713], [9.777, 5.136, 5.952], [5.133, 0.101, 12.163], [3.552, 8.533, 13.681], [8.309, 4.967, 5.23], [3.478, 6.835, 19.884], [5.349, 8.236, 21.938], [5.351, 5.517, 21.754], [1.853, 6.771, 23.336], [1.852, 5.518, 21.754], [0.247, 1.719, 19.648], [8.785, 5.808, 19.616], [5.347, 1.516, 23.327], [7.16, 9.731, 20.131], [3.598, 0.223, 23.692], [8.751, 7.328, 18.059], [7.098, 9.353, 22.224], [0.1, 4.108, 22.242], [1.847, 2.991, 21.945], [3.395, 8.326, 18.423], [7.096, 2.663, 23.762], [8.846, 1.516, 23.33], [8.849, 2.994, 21.949], [5.722, 2.493, 18.36], [5.286, 7.68, 13.416], [5.784, 1.195, 15.05], [7.098, 7.917, 23.758], [1.843, 0.267, 21.741], [8.853, 5.522, 21.76], [8.846, 0.269, 21.741], [1.851, 8.238, 21.938], [0.052, 6.901, 19.811], [0.097, 2.662, 23.763], [5.348, 0.265, 21.74], [8.885, 9.914, 18.166], [3.599, 4.106, 22.234], [1.874, 0.505, 19.712], [0.649, 1.273, 17.041], [5.299, 5.89, 19.643], [3.601, 7.919, 23.757], [1.786, 5.653, 19.601], [3.771, 3.204, 18.164], [-0.01, 3.209, 18.031], [0.06, 4.403, 20.03], [3.731, 4.337, 20.037], [5.35, 6.769, 23.337], [3.528, 1.694, 19.64], [1.747, 7.155, 18.032], [3.471, 9.583, 20.047], [7.096, 0.221, 23.697], [3.603, 5.474, 23.709], [3.62, 9.298, 16.587], [10.017, 9.295, 16.148], [7.925, 7.816, 13.961], [3.6, 9.354, 22.22], [7.002, 4.427, 20.02], [1.988, -0.01, 14.849], [7.1, 5.474, 23.714], [5.278, 7.557, 18.268], [8.85, 8.24, 21.946], [0.097, 9.61, 20.084], [8.959, 0.652, 19.739], [5.35, 2.99, 21.943], [0.107, 5.475, 23.717], [1.846, 1.516, 23.329], [8.747, 1.902, 17.932], [5.527, 0.955, 19.784], [7.054, 8.521, 18.47], [6.928, 3.586, 15.9], [0.101, 9.356, 22.222], [0.095, 0.221, 23.698], [8.852, 6.773, 23.342], [0.014, 8.341, 18.36], [7.099, 4.108, 22.239], [1.697, 9.748, 18.084], [3.597, 2.663, 23.758], [0.104, 7.919, 23.756], [5.416, 4.782, 15.876], [1.288, 5.725, 14.318], [7.249, 2.119, 14.95], [1.814, 3.936, 14.94], [9.553, 0.563, 16.835], [5.649, 10.24, 18.263], [0.306, 3.703, 16.117], [2.243, 2.966, 13.272], [5.062, 0.097, 16.401], [3.574, 3.951, 15.935], [8.285, 9.277, 15.204], [7.078, 6.968, 19.889], [6.034, 9.518, 12.982], [6.711, 9.058, 16.336], [7.395, 3.133, 18.722], [5.464, 6.464, 14.978], [3.438, 1.394, 17.011], [7.35, 1.838, 20.061], [8.73, 4.335, 18.211], [1.682, 9.95, 12.303], [2.111, 0.235, 16.55], [5.039, 4.92, 17.835]]}, "run_times": ["melt and quench of 2 cells with the learned potential PET-MAD, 64 runs (166 atoms): 2,218 to 4,771 s each on 4 vCPUs (AMD EPYC, Intel Xeon).", "r²SCAN relaxation, 128 runs (166 atoms): 93 to 1,556 s each on 16 vCPUs (AMD EPYC, Intel Xeon).", "HSE06 single point, 4 runs (166 atoms): 420 to 564 s each on 16 vCPUs (AMD EPYC)."]}